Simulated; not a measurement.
{"formula": "Fe2CoIr9", "space_group": "P4/mmm", "property": "Bader charges", "method": {"name": "r²SCAN, with Bader's analysis of the density", "program": "our DFT code", "known_error": "In our tests on over 100 crystals, our DFT code's and VASP's mean charges of an element differed by 0.01 e in the median, and by about 0.3 e at most, in perchlorates, where our DFT code's match a calculation with all the electrons."}, "notes": ["Sites are numbered by element in the order of the structure's list, and are given only where an element's atoms differ by 0.05 e or more.", "A Bader charge is not an oxidation state: in a salt it's usually smaller, and in an alloy it also counts how the atoms share the space.", "Our own script averages the atoms' charges, and gives any maximum of the density on a bond between two like atoms of a non-metal or metalloid to those atoms.", "Electrons between the atoms, as in an electride, count as an atom's unless the density has a maximum there.", "The values leave out spin–orbit coupling.", "The remaining notes are on the crystal's structure and ground state.", "r²SCAN puts the magnetic metals Cr, Fe and Co too low in energy beside many of their compounds, so one that has been made can seem unstable, most of all where that element is among its competing phases.", "r²SCAN can give a metal moments that are too large, or that the real one lacks, and can choose the wrong order."], "structure": {"cell": {"a": 3.809, "c": 11.338}, "sites": [["Fe", "2g", 0, 0, 0.3333], ["Co", "1a", 0, 0, 0], ["Ir", "1c", 0.5, 0.5, 0], ["Ir", "2e", 0, 0.5, 0.5], ["Ir", "2h", 0.5, 0.5, 0.3327], ["Ir", "4i", 0, 0.5, 0.1655]], "relaxed_in": "r²SCAN", "starting_structure": "a calculated one from the Alexandria database"}, "values": {"mean_charges_e": {"Fe": 0.92, "Co": 0.64, "Ir": -0.28}, "charges_of_unlike_sites_e": {"Ir1": -0.21, "Ir2": -0.31, "Ir3": -0.3, "Ir4": -0.27}, "mean_basin_volumes_Å3": {"Fe": 9.0, "Co": 9.2, "Ir": 15.3}}, "ground_state": {"method": "r²SCAN", "program": "our DFT code", "energy_above_hull_meV_per_atom": 43, "magnetic_order": "antiferromagnetic"}, "run_times": {"this_property": ["Our DFT code, r²SCAN single point with Bader charges (24 atoms, 294 k-points, spin-polarised): 43 s on 16 vCPUs (AMD EPYC)."]}}